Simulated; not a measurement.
{"what": "The least recoil energy that knocks RuCl off a surface, as in sputtering and in the ion step of plasma atomic layer etching", "surface": "bare Ru(0001), then modified (added Cl: 1 in the cell, or 1.3 per nm²)", "kick": "It's given to the group RuCl, led by its Ru, with ligands that it shared with its neighbours, along the outward normal. All its atoms get the same velocity, whereas a real collision usually hits one. Of a recoil of the Ru alone, only 74% would be the motion of the group as a whole, so its threshold could be quite different.", "series": "Other records change the material, its ending, the modifier, its coverage, the kicked atoms or the angle.", "method": "Born–Oppenheimer molecular dynamics in plane-wave PAW DFT, with r²SCAN in VASP, a cutoff of 400 eV and no dipole correction. It has a shifted 2×2 mesh, Gaussian smearing of 0.2 eV, whose free energy it follows, and the PAW files Cl and Ru.", "search": "The kicked atoms are given one common velocity, and the rest start still, at 0 K. Velocity Verlet moves them on VASP's forces, with no thermostat and a time step that keeps each move under about 0.1 Å. As bonds stretch, the electrons are solved again from spin-polarised starts, and a lower state is taken. A trial near the threshold then goes back to about where that state became the lower. The energy that it still gains is added to the outward motion of the kicked atoms and their ligands. A trial ends once the leading atom has turned back, or has come clear, with whatever it carries, by 2.5 Å more than the covalent radii's sum and at least 4 Å, or by 0.8 Å less once it's over the whole slab and pulled by under 0.2 eV/Å. One that does neither in 1.6 ps or 700 steps, or that nears the slab's next image, counts as not leaving. One that is clear counts as leaving if it has energy to spare. That is its kinetic energy along the normal, less the binding that remains and the numerical drift of the total energy, of which a hot molecule, or one with atoms that weren't kicked, is charged only its rise's share. The binding comes from the slab and the fragment calculated apart, each neutral and as it stands. Kicks are tried until one that takes it off and one that doesn't lie within 6%. That assumes that a stronger kick never does less, which can fail where the atom runs into others or can take them with it. Where that seemed likely, a weaker kick was tried too.", "limits": "This is one site and one direction, and counts only the first flight. What leaves is taken to be neutral, and the electrons stay in their lowest state that was found. Their total spin is free to change, which a real flight may be too quick for, and would then cost more. There are no vibrations, which would spread the threshold, and no spin–orbit coupling, which would lower it for a heavy open-shell atom. It isn't the ion energy at which sputtering begins, since an ion passes on only part of its energy, and that has to be turned outwards.", "check_against_measurements": "Three thresholds in r²SCAN were checked against electron-beam damage. A threshold's largest part is the energy to free an atom, which was checked by 24 elements' cohesive energies, without zero-point or spin–orbit terms. In r²SCAN those are a mean of 0.36 eV (6%) off, and the differences between elements 0.51 eV (25%), of which 94% have the right sign. The three thresholds meet the marks that were set beforehand, but those differences miss theirs, of 20%, so a comparison between elemental solids is rough. Ru's own cohesive energy is 6.36 eV, 5.7% under the measured one (Kittel, 2005). Its bonds to other elements weren't checked.", "slab": "Ru₆₀Cl, over 76 Å². The slab was cut from the bulk crystal, with 5 atomic layers. The lowest 2 are held at the bulk's places. The modified layer is the lowest, in r²SCAN+rVV10 in our DFT code, of those that learned potentials proposed after 7,859 trial structures. A plasma leaves a layer that is less ordered, and often thicker. Its lattice is r²SCAN+rVV10's, from our DFT code. Its free atoms were relaxed in r²SCAN in VASP, to a largest force of 0.04 eV/Å.", "threshold_in_r²SCAN": {"eV": 8.61, "between_eV": [8.383, 8.844], "found": "as the middle of those two kicks, to within 2.7%", "the_Ru_leaves_just_above_it_as": "RuCl", "ratio_to_the_frozen_removal_energy": 1.0}, "the_kicked_atoms": {"about": "In r²SCAN, before the kick. Bonds are judged by distance, up to 1.25 times the covalent radii's sum, but none is counted between a compound's cations, and only one for an H on a non-metal. Bader's charges scatter by about 0.1 e between like atoms.", "kicked_mass_Da": 136.5, "depth_of_the_Ru_under_the_highest_atom_Å": 1.95, "bonds_to_the_rest_Å": {"Ru–Ru": [2.59, 2.59, 2.6, 2.69, 2.7, 2.71, 2.72, 2.73, 2.75], "Cl–Ru": [2.49, 2.5]}, "bonds_within_the_group_Å": {"Ru–Cl": [2.49]}, "Bader_charges_e": {"the_kicked_Ru": 0.07, "the_whole_group": -0.4, "mean_of_the_atoms_that_hold_it": {"Ru": 0.02}}}, "frozen_removal_energy": {"about": "The energy to take the kicked atoms far away with every atom frozen, theirs and the slab's, as single points on the r²SCAN structure. The slab and the free atoms are each neutral, and each the lowest that a few starting spins led to. The other methods start from r²SCAN's electronic states, and only rVV10 has long-range dispersion. Nothing relaxes, so it's more than a desorption energy.", "eV": {"r²SCAN": 8.63, "r²SCAN+rVV10": 9.21, "PBEsol": 10.28, "RPBE": 7.56}, "the_methods": "agree that it costs energy", "spread_eV": 2.71, "spread_%_of_r²SCAN's": 31.5, "moments_in_r²SCAN_μB": {"free RuCl": 3, "the slab that is left": 0.01}}, "trials_in_r²SCAN": [{"kick_eV": 8.383, "outcome": "the Ru turned back", "after_fs": 317, "steps_calculated": 84, "highest_rise_of_the_group's_centre_Å": 3.62, "gained_by_changes_of_spin_state_eV": 0.01, "drift_of_the_total_energy_%_of_the_kick": -1.1}, {"kick_eV": 8.844, "outcome": "RuCl leaves", "after_fs": 406, "steps_calculated": 105, "highest_rise_of_the_group's_centre_Å": 4.36, "kinetic_energy_along_the_normal_eV": 0.0, "binding_that_remains_eV": 0.16, "spare_eV": 0.02, "gained_by_changes_of_spin_state_eV": 0.01, "drift_of_the_total_energy_%_of_the_kick": -2.0}, {"kick_eV": 9.33, "outcome": "RuCl leaves", "after_fs": 297, "steps_calculated": 82, "highest_rise_of_the_group's_centre_Å": 4.83, "kinetic_energy_along_the_normal_eV": 0.35, "binding_that_remains_eV": 0.12, "spare_eV": 0.3, "gained_by_changes_of_spin_state_eV": 0.01, "drift_of_the_total_energy_%_of_the_kick": -0.8}, {"kick_eV": 12.38, "outcome": "RuCl leaves", "after_fs": 168, "steps_calculated": 61, "highest_rise_of_the_group's_centre_Å": 4.9, "kinetic_energy_along_the_normal_eV": 3.51, "binding_that_remains_eV": 0.12, "spare_eV": 3.48, "gained_by_changes_of_spin_state_eV": 0.04, "drift_of_the_total_energy_%_of_the_kick": -0.6}], "the_slowest_flight_that_left": {"about": "In r²SCAN, after the kick of 8.844 eV. The rise, the kinetic energy and the pull are along the normal, for the centre of mass of the kicked atoms with any ligands that hung on them, less any that have broken away. Their moment is that within the PAW spheres, which hold only part of it.", "columns": ["fs", "rise_Å", "kinetic_energy_eV", "the_cell's_potential_energy_eV", "pull_back_eV_per_Å", "moment_μB"], "rows": [[15.64, 0.54, 7.61, 1.22, 3.26, 0.0], [32.31, 1.06, 6.15, 2.56, 2.63, 2.07], [50.37, 1.56, 4.8, 3.76, 2.71, 2.56], [71.49, 2.07, 3.46, 5.16, 2.53, 2.91], [94.24, 2.52, 2.35, 6.07, 2.29, 3.18], [124.44, 3.0, 1.35, 7.08, 1.86, 3.31], [169.09, 3.51, 0.6, 7.65, 1.11, 3.2], [245.0, 4.02, 0.16, 7.91, 0.61, 3.0]], "hardest_pull_eV_per_Å": 3.26, "at_a_rise_of_Å": 0.54, "as_RuCl_comes_clear": {"angle_from_the_normal_deg": 73, "kinetic_energy_of_its_sideways_motion_eV": 0.01, "kinetic_energy_of_its_rotation_and_vibration_eV": 0.16, "kinetic_energy_of_the_slab_eV": 0.18, "largest_move_of_an_atom_of_the_slab_Å": 0.12}}, "tests_of_the_method": {"The frozen removal energy in r²SCAN on a shifted 4×4 mesh": {"eV": 8.64, "difference_eV": 0.01, "difference_%": 0.1}}, "structure": {"about": "In Å, with atoms counted from 0.", "cell": [[9.343, 0.0, 0.0], [-4.671, 8.091, 0.0], [0.0, 0.0, 24.4]], "symbols": ["Ru", "Ru", "Ru", "Ru", "Ru", "Ru", "Ru", "Ru", "Ru", "Ru", "Ru", "Ru", "Ru", "Ru", "Ru", "Ru", "Ru", "Ru", "Ru", "Ru", "Ru", "Ru", "Ru", "Ru", "Ru", "Ru", "Ru", "Ru", "Ru", "Ru", "Ru", "Ru", "Ru", "Ru", "Ru", "Ru", "Ru", "Ru", "Ru", "Ru", "Ru", "Ru", "Ru", "Ru", "Ru", "Ru", "Ru", "Ru", "Ru", "Ru", "Ru", "Ru", "Ru", "Ru", "Ru", "Ru", "Ru", "Ru", "Ru", "Ru", "Cl"], "positions": [[-1.557, 5.394, 2.0], [3.114, 0.0, 2.0], [0.779, 1.348, 2.0], [0.779, 4.045, 2.0], [0.779, 6.742, 2.0], [3.114, 2.697, 2.0], [3.114, 5.394, 2.0], [7.786, 0.0, 2.0], [5.45, 1.348, 2.0], [5.45, 4.045, 2.0], [-3.893, 6.742, 2.0], [-1.557, 2.697, 2.0], [-0.779, 4.045, 4.126], [-0.779, 6.742, 4.126], [1.557, 0.0, 4.126], [1.557, 2.697, 4.126], [1.557, 5.394, 4.126], [3.893, 1.348, 4.126], [3.893, 4.045, 4.126], [3.893, 6.742, 4.126], [6.228, 0.0, 4.126], [6.228, 2.697, 4.126], [-3.114, 5.394, 4.126], [-0.779, 1.348, 4.126], [-1.561, 5.39, 6.27], [3.112, -0.008, 6.262], [0.777, 1.345, 6.254], [0.777, 4.04, 6.27], [0.777, 6.74, 6.271], [3.108, 2.693, 6.252], [3.108, 5.388, 6.262], [7.78, -0.006, 6.253], [5.447, 1.341, 6.253], [5.448, 4.042, 6.255], [-3.894, 6.735, 6.252], [-1.56, 2.692, 6.26], [-0.782, 4.04, 8.401], [-0.782, 6.754, 8.408], [1.555, 0.003, 8.407], [1.563, 2.691, 8.412], [1.569, 5.396, 8.408], [3.894, 1.359, 8.408], [3.896, 4.045, 8.406], [3.901, 6.749, 8.408], [6.234, 0.01, 8.415], [6.229, 2.696, 8.407], [-3.123, 5.396, 8.413], [-0.78, 1.349, 8.407], [-1.559, 5.397, 10.473], [3.092, 0.031, 10.454], [0.764, 1.311, 10.464], [0.782, 4.046, 10.473], [0.777, 6.739, 10.473], [3.135, 2.693, 10.464], [3.152, 5.39, 10.454], [7.809, 0.013, 10.467], [5.449, 1.375, 10.467], [5.425, 4.014, 10.464], [-3.907, 6.759, 10.464], [-1.584, 2.651, 10.455], [-0.004, 5.386, 12.42]], "held_atoms": [0, 1, 2, 3, 4, 5, 6, 7, 8, 9, 10, 11, 12, 13, 14, 15, 16, 17, 18, 19, 20, 21, 22, 23], "kicked_atoms": [48, 60], "direction_of_the_kick": [0, 0, 1], "moves_of_over_0.2_Å_by_the_end_of_the_trial_at_8.844_eV": {"Ru 48": [1.02, 0.26, 4.68], "Cl 60": [-2.76, 0.24, 3.44]}}, "run_times": ["r²SCAN relaxation in VASP (61 atoms): 2,114 s on 32 vCPUs (AMD EPYC).", "single point in VASP (r²SCAN), 7 runs (59 to 61 atoms): 236 to 1,028 s each on 32 vCPUs (AMD EPYC, Intel Xeon).", "single points of a free atom or molecule in VASP, in several spin states (r²SCAN), 4 runs (2 atoms): 252 to 343 s each on 16 vCPUs (AMD EPYC).", "a leg of a r²SCAN trajectory in VASP, 17 runs (61 atoms): 2,555 to 5,661 s each on 32 vCPUs (AMD EPYC, Intel Xeon).", "single points in VASP (r²SCAN, r²SCAN+rVV10, PBEsol, RPBE), 2 runs (59 to 61 atoms): 291 to 341 s each on 32 vCPUs (AMD EPYC).", "single points of a free atom or molecule in VASP, in several spin states (r²SCAN, r²SCAN+rVV10, PBEsol, RPBE) (2 atoms): 437 s on 16 vCPUs (AMD EPYC).", "r²SCAN single point in VASP, with Bader's charges by critic2 (61 atoms): 279 s on 32 vCPUs (AMD EPYC)."]}